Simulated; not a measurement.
{"formula": "Ce3UN6", "space_group": "R-3", "property": "spin–orbit splittings at the band edges", "method": {"name": "r²SCAN with spin–orbit coupling", "program": "dft", "known_error": "In our tests on 11 semiconductors with no atom heavier than tellurium, r²SCAN's split-off energies were typically 5% under the measured ones (in Carrier and Wei, arXiv:cond-mat/0403409), while its gaps are usually too narrow, and its spin splittings have had only one test against measurement (Sakano et al., arXiv:1205.3005)."}, "notes": ["The bands, and so the gap, were made self-consistent with spin–orbit coupling, with no atom moved.", "The crystal has an inversion, which with time reversal keeps every level twofold, so no band's spins are split.", "The remaining notes are on the crystal's structure and ground state.", "In our tests against measurement, r²SCAN bound U₂N₃ too strongly, by 0.12 to 0.15 eV per atom, though it had UN's formation energy right.", "The gap in r²SCAN is typically 20 to 30% too narrow, by our tests.", "With spin–orbit coupling a gap in r²SCAN is usually too narrow, so it needn't be nearer the real one than the gap without."], "structure": {"cell": {"a": 9.811, "c": 11.572}, "sites": [["Ce", "18f", 0.036, 0.2658, 0.2133], ["U", "3a", 0, 0, 0], ["U", "3b", 0, 0, 0.5], ["N", "18f", 0.0271, 0.1811, 0.8783], ["N", "18f", 0.0363, 0.2111, 0.4091]], "relaxed_in": "r²SCAN", "starting_structure": "a calculated one from the Alexandria database"}, "values": {"r²SCAN_gap_without_the_coupling_eV": 1.46, "r²SCAN_gap_with_the_coupling_eV": 1.28, "valence_top_at": "Γ", "conduction_bottom_at": "Γ", "valence_spin_splitting_meV": 0, "valence_spin_splitting_coefficient_α_eV_Å": 0, "conduction_spin_splitting_meV": 0, "conduction_spin_splitting_coefficient_α_eV_Å": 0}, "ground_state": {"method": "r²SCAN", "program": "dft", "energy_above_hull_meV_per_atom": 0, "magnetic_order": "none"}, "notes_on_the_results": {"notes": ["Without the coupling, neither edge is a threefold level that lies clear of the other bands, so no split-off energy is given."]}, "run_times": {"this_property": ["r²SCAN+SOC single point with band energies (20 atoms, 32 k-points, with a search for the band edges over many further k-points): 18 s on 16 vCPUs (Intel Xeon)."]}}